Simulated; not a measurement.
{"formula": "NiPd2Te4", "space_group": "C2/m", "property": "Bader charges", "method": {"name": "r²SCAN, with Bader's analysis of the density", "program": "our DFT code", "known_error": "In our tests on over 100 crystals, our DFT code's and VASP's mean charges of an element differed by 0.01 e in the median, and by about 0.3 e at most, in perchlorates, where our DFT code's match a calculation with all the electrons."}, "notes": ["Sites are numbered by element in the order of the structure's list, and are given only where an element's atoms differ by 0.05 e or more.", "A Bader charge is not an oxidation state: in a salt it's usually smaller, and in an alloy it also counts how the atoms share the space.", "Our own script averages the atoms' charges, and gives any maximum of the density on a bond between two like atoms of a non-metal or metalloid to those atoms.", "Electrons between the atoms, as in an electride, count as an atom's unless the density has a maximum there.", "The values leave out spin–orbit coupling."], "values": {"mean_charges_e": {"Ni": 0.16, "Pd": -0.14, "Te": 0.03}, "charges_of_unlike_sites_e": {"Te1": 0.07, "Te2": 0.0}, "mean_basin_volumes_Å3": {"Ni": 12.4, "Pd": 18.1, "Te": 26.8}}, "structure": {"cell": {"a": 12.935, "b": 4.111, "c": 6.981, "beta": 122.87}, "sites": [["Ni", "2a", 0, 0, 0], ["Pd", "4i", 0.2583, 0, 0.244], ["Te", "4i", 0.1109, 0, 0.7743], ["Te", "4i", 0.3749, 0, 0.718]], "relaxed_in": "r²SCAN", "starting_structure": "a calculated one from the Alexandria database"}, "ground_state": {"method": "r²SCAN", "program": "our DFT code", "energy_above_hull_meV_per_atom": 34, "magnetic_order": "none"}, "run_times": {"this_property": ["Our DFT code, r²SCAN single point with Bader charges (7 atoms, 576 k-points): 16 s on 16 vCPUs (AMD EPYC)."]}}